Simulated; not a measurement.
{"formula": "LaAg", "space_group": "Pm-3m", "property": "the elastic constants, and the bulk, shear and Young's moduli, in a hybrid", "method": {"name": "small strains in a hybrid, starting from the crystal as relaxed in PBE0", "program": "dft", "run_in": "PBE0", "as_run": ["The DFT code strained the relaxed crystal in PBE0. Its stresses are corrected for a coarse k-mesh by runs of r²SCAN. r²SCAN has next to no gap there, so that correction is rough. With unscreened exchange a metal's shear constants may be further off."], "in_general": "The crystal is strained slightly along each independent direction, in the hybrid that relaxed it and its own magnetic order. Each cell's atoms are relaxed on a coarse k-mesh, and r²SCAN's change of stress on a fine one corrects for that, except in a magnetic or correlated insulator, or where a strain nearly closes r²SCAN's gap. The moduli are Hill's means at 0 K. The DFT code relaxes the crystal and each strained cell's atoms, and gives the stresses. Our own scripts combine them and fit the constants."}, "caution": "Some of these results are doubtful; see the notes after them.", "structure": {"cell": {"a": 3.839}, "sites": [["La", "1a", 0, 0, 0], ["Ag", "1b", 0.5, 0.5, 0.5]], "relaxed_in": "PBE0", "starting_structure": "a calculated one from the Materials Project"}, "values": {"bulk_modulus_in_GPa": 54, "shear_modulus_in_GPa": 24, "Young's_modulus_in_GPa": 63}, "notes_on_the_results": {"notes": ["The DFT code strained the relaxed crystal in PBE0. Its stresses are corrected for a coarse k-mesh by runs of r²SCAN. r²SCAN has next to no gap there, so that correction is rough. With unscreened exchange a metal's shear constants may be further off.", "Elastic constants in GPa (atoms relaxed under strains of about 2%): C₁₁ = 84.5, C₁₂ = 38.2, C₄₄ = 25.0.", "A polycrystal, by Hill's mean: bulk modulus 53.6 GPa, shear modulus 24.2 GPa, Young's modulus 63.2 GPa, Poisson's ratio 0.30.", "With 1,372 k-points on the coarse mesh in place of 864, the bulk and shear moduli are 53.9 and 21.2 GPa, and single strains' stiffnesses move by up to 32%.", "Held at the hybrid's lattice and not its own, and with its atoms relaxed, r²SCAN gives a bulk modulus of 51.7 GPa and a shear modulus of 17.7 GPa."], "on_the_method": {"caveats": ["With 1,372 k-points on the coarse mesh in place of 864, the bulk and shear moduli are 53.9 and 21.2 GPa, and single strains' stiffnesses move by up to 32%."]}}, "run_times": {"this_calculation": ["r²SCAN relaxation in a fixed cell for the elastic constants (2 atoms, 21×21×21 k-mesh, 1 step): 12 s on 4 vCPUs (AMD EPYC).", "r²SCAN relaxation in a fixed cell for the elastic constants, 2 runs (2 atoms, 21×21×21 k-mesh, 1 step): 10 to 21 s each on 16 vCPUs.", "PBE0 relaxation in a fixed cell for the elastic constants, 2 runs (2 atoms, 864 k-points, 1 step): 45 to 74 s each on 16 vCPUs (AMD EPYC).", "r²SCAN single point for the elastic constants, 6 runs (2 atoms): from 3 s (864 k-points) to 23 s (21×21×21 k-mesh) on 4 vCPUs (AMD EPYC), summing to 61 s.", "PBE0 single point for the elastic constants, 2 runs (2 atoms, 1,372 k-points): 2.8 to 3.3 min each on 16 vCPUs.", "Together these used 2.4 vCPU-hours."]}}